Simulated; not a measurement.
{"formula": "NaAgMgBr4", "space_group": "Imma", "property": "relaxed structure and formation energy", "method": {"name": "r²SCAN+rVV10", "program": "dft"}, "notes": ["A learned potential took the relaxation's first steps, and DFT finished it. No distortion of lower symmetry was looked for, except any that an order of spins or orbitals brings, so the crystal may be unstable against one.", "The hull is built from a list of measured and predicted phases of these elements, in the same method. Most of those were relaxed by a learned potential and then loosely by DFT, which in a few left the potential's cell as it was.", "In our tests the cohesive energies of 22 transition metals missed by 0.4 eV per atom on average, and a compound carries its elements' errors in proportion.", "A label such as Br1 counts that element's sites, in the structure's order.", "The formation energy is relative to bcc Na, fcc Ag, hcp Mg and solid Br₂.", "Our list of phases has no other structure of this formula, so none was compared.", "r²SCAN+rVV10 puts Cu's and Ag's filled d levels too high, so such a compound's gap is typically 1 to 2 eV too narrow, and can close."], "structure": {"cell": {"a": 8.09, "b": 8.024, "c": 11.829}, "sites": [["Na", "4a", 0, 0, 0], ["Ag", "4e", 0, 0.25, 0.6138], ["Mg", "4c", 0.25, 0.25, 0.25], ["Br", "8h", 0, 0.0197, 0.2482], ["Br", "8i", 0.2449, 0.25, 0.0284]], "relaxed_in": "r²SCAN+rVV10", "before_relaxation": {"source": "a calculated one from the Alexandria database", "space_group": "Imma", "cell": {"a": 8.241, "b": 8.274, "c": 11.918}, "sites": [["Na", "4a", 0, 0, 0], ["Ag", "4e", 0, 0.25, 0.613], ["Mg", "4c", 0.25, 0.25, 0.25], ["Br", "8h", 0, 0.0242, 0.2514], ["Br", "8i", 0.2423, 0.25, 0.0277]]}}, "values": {"formation_energy_eV_per_atom": -1.329, "energy_above_hull_meV_per_atom": 43, "cohesive_energy_eV_per_atom": 3.05, "band_gap_eV": 3.13, "gap_is_direct": true, "least_direct_gap_eV": 3.13, "density_g_per_cm3": 4.11, "volume_Å3_per_atom": 27.43, "magnetic_order": "none", "dimensions_of_bonding": 3, "is_polar": false, "nearest_neighbours_Å": {"Mg–Br": 2.62, "Ag–Br": 2.66, "Na–Br": 2.84}, "neighbours": {"Na": "6 Br (4 at 2.84 and 2 at 2.94 Å) [NaBr₆ octahedron, angles 81 to 99°]", "Ag": "4 Br (2 at 2.66 and 2 at 2.71 Å) [AgBr₄ tetrahedron, angles 102 to 112°]", "Mg": "6 Br (2 at 2.62 and 4 at 2.74 Å) [MgBr₆ octahedron, angles 85 to 95°]", "Br1": "1 Ag at 2.71 Å, 2 Mg at 2.74 Å and 1 Na at 2.94 Å", "Br2": "1 Mg at 2.62 Å, 1 Ag at 2.66 Å and 2 Na at 2.84 Å"}, "lowest_mixture_of_other_formulas": [{"formula": "MgBr2", "space_group": "P-3m1", "share_of_atoms": 0.429, "formation_energy_eV_per_atom": -1.71, "structure_is_from": "the Materials Project"}, {"formula": "AgBr", "space_group": "Fm-3m", "share_of_atoms": 0.286, "formation_energy_eV_per_atom": -0.436, "structure_is_from": "the Materials Project"}, {"formula": "NaBr", "space_group": "Fm-3m", "share_of_atoms": 0.286, "formation_energy_eV_per_atom": -1.8, "structure_is_from": "the Materials Project"}], "energy_above_that_mixture_meV_per_atom": 43}, "notes_on_the_results": {"notes": ["Through its 6 Br, Na shares edges with 2 Na and 4 Mg, and corners with 6 Ag. Through its 4 Br, Ag shares corners with 6 Na and 6 Mg. Through its 6 Br, Mg shares edges with 4 Na and 2 Mg, and corners with 6 Ag.", "No moments survive from a start with parallel spins.", "The band gap is direct, at Γ."], "on_the_method": {"known_error": "On compounds with a large volume per atom in our tests, it missed measured formation enthalpies by 0.06 eV per atom and volumes by 1.7% on average. Its competing phases and elements may have used any of our builds. Put on one zero, their energies agreed within 0.13 meV per atom in nine of ten, but about one magnetic run in fifty ended in another state."}}, "run_times": {"relaxation_and_ground_state": ["The learned potential PET-MAD, first guess at the structure, which DFT may not use (14 atoms): 14 s on 4 vCPUs (AMD EPYC).", "r²SCAN+rVV10 single point (14 atoms, 3×3×3 k-mesh, spin-polarised): 19 s on 4 vCPUs (Intel Xeon).", "r²SCAN+rVV10 single point (14 atoms, 5×5×5 k-mesh): 8 s on 16 vCPUs (Intel Xeon).", "r²SCAN+rVV10 relaxation (14 atoms, 3×3×3 k-mesh, 5 steps): 9 s on 16 vCPUs (Intel Xeon).", "r²SCAN+rVV10 single point with band energies (14 atoms, 3×3×3 k-mesh, bands at 55 k-points): 13 s on 16 vCPUs (Intel Xeon).", "r²SCAN+rVV10 single point with band energies (14 atoms, 3×3×3 k-mesh, bands at 4 k-points): 19 s on 4 vCPUs (Intel Xeon).", "Together these used 11 vCPU-minutes."]}}